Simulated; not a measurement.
{"formula": "LiRuIn2", "space_group": "Fm-3m", "property": "relaxed structure and formation energy", "method": {"name": "r²SCAN", "program": "dft", "known_error": "On alloys and other crystals with few anions or none in our tests, it missed measured formation enthalpies by 0.05 eV per atom and volumes by 1.5% on average. Its competing phases and elements may have used one too. Put on one zero, their energies agreed within 0.13 meV per atom in nine of ten, but about one magnetic run in fifty ended in another state."}, "notes": ["A learned potential took the relaxation's first steps, and DFT finished it. No distortion of lower symmetry was looked for, except any that an order of spins or orbitals brings, so the crystal may be unstable against one.", "The hull is built from a list of measured and predicted phases of these elements, in the same method. Most of those were relaxed by a learned potential and then loosely by DFT, which in a few left the potential's cell as it was.", "In our tests the cohesive energies of 22 transition metals missed by 0.4 eV per atom on average, and a compound carries its elements' errors in proportion.", "The states at the Fermi level are averaged over about 0.1 eV.", "The formation energy is relative to bcc Li, hcp Ru and tetragonal In.", "Our list of phases has no other structure of this formula, so none was compared."], "values": {"formation_energy_eV_per_atom": -0.212, "energy_above_hull_meV_per_atom": 54, "cohesive_energy_eV_per_atom": 3.38, "band_gap_eV": 0.0, "states_at_fermi_level_per_eV_per_atom": 0.49, "unenhanced_sommerfeld_coefficient_mJ_per_K2_per_mol_of_atoms": 1.15, "density_g_per_cm3": 8.3, "volume_Å3_per_atom": 16.88, "magnetic_order": "none", "dimensions_of_bonding": 3, "is_polar": false, "nearest_neighbours_Å": {"Li–In": 2.8, "Ru–In": 2.8}, "neighbours": {"Li": "8 In at 2.80 Å and 6 Ru at 3.23 Å", "Ru": "8 In at 2.80 Å and 6 Li at 3.23 Å", "In": "4 Li at 2.80 Å, 4 Ru at 2.80 Å and 6 In at 3.23 Å"}, "lowest_mixture_of_other_formulas": [{"formula": "Li5In4", "space_group": "P-3m1", "share_of_atoms": 0.45, "formation_energy_eV_per_atom": -0.375, "structure_is_from": "the Materials Project"}, {"formula": "RuIn3", "space_group": "P4_2/mnm", "share_of_atoms": 0.4, "formation_energy_eV_per_atom": -0.243, "structure_is_from": "the Materials Project"}, {"formula": "Ru", "share_of_atoms": 0.15}], "energy_above_that_mixture_meV_per_atom": 54}, "measured": ["Measured at an unlisted temperature: a = 6.439 Å (Czybulka et al., Journal of the Less-Common Metals 161, 303, 1990; COD 1537787). The relaxed volume is 1.2% larger.", "Measured: volume 16.69 Å³/atom (diffraction)."], "structure": {"cell": {"a": 6.464}, "sites": [["Li", "4a", 0, 0, 0], ["Ru", "4b", 0.5, 0.5, 0.5], ["In", "8c", 0.25, 0.25, 0.25]], "relaxed_in": "r²SCAN", "before_relaxation": {"source": "a measured one from the Crystallography Open Database", "space_group": "Fm-3m", "cell": {"a": 6.439}, "sites": [["Li", "4a", 0, 0, 0], ["Ru", "4b", 0.5, 0.5, 0.5], ["In", "8c", 0.25, 0.25, 0.25]]}}, "notes_on_the_results": {"notes": ["The relaxed crystal is itself among the listed phases, one from the Materials Project, and the Materials Project or the COD lists a sample in its space group.", "No lower state came from starting with parallel or opposed spins."]}, "run_times": {"relaxation_and_ground_state": ["r²SCAN single point, 6 runs: from 5 s (4 atoms, 8×8×8 k-mesh, light settings) to 11 s (8 atoms, 256 k-points, spin-polarised, light settings) on 4 vCPUs (AMD EPYC), summing to 46 s.", "r²SCAN relaxation, 2 runs (4 atoms): 7 s (8×8×8 k-mesh, 3 steps) and 16 s (15×15×15 k-mesh, 5 steps) on 4 vCPUs (AMD EPYC).", "r²SCAN single point with band energies (4 atoms, 9×9×9 k-mesh, bands at 132 k-points): 8 s on 4 vCPUs (AMD EPYC).", "Together these used 5.1 vCPU-minutes."]}}